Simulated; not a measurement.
{"formula": "K2AgSb3O9", "space_group": "Pn-3", "property": "point defect", "of": {"defect": "Ho on Ag's site"}, "method": {"name": "HSE06 supercell at one k-point, with the atoms held where r²SCAN left them after a search in PBEsol, and corrected for its size, with the 4f electrons of Ho held in the core, as many as Ho³⁺ has", "program": "VASP 6.6.1, with our DFT code for the band gap and the permittivities, and pydefect 0.10.1 for the correction", "known_error": "This sort of defect wasn't checked systematically, but donors' levels deeper than 0.1 eV were 0.3 eV from measured ones on average, and anion vacancies' 0.5 eV; any level at which the 4f shell of Ho gains or loses an electron is missing, and so is any charge that needs one."}, "notes": ["Charges from +2 to 0 were calculated, in a supercell of 60 atoms whose images lie 9.5 Å apart. There, at one mean-value k-point, away from Γ, VASP relaxed nine defect structures with PBEsol, and then, with r²SCAN, the best at each charge that the defect held. A relaxation stops, often at its first step in the second functional, once it is predicted to gain under 4 meV more in the first or 8 meV in the second, and that gain is counted. One that runs out of steps may have up to 50 meV left. The size correction (after Kumagai and Oba) uses a static permittivity of 9.4.", "Only the nearest neighbours are listed, so longer bonds may be left out.", "The remaining notes are on the crystal's structure and ground state.", "r²SCAN puts Cu's and Ag's filled d levels too high, so such a compound's gap is typically 0.8 to 1.5 eV too narrow, and can close.", "With spin–orbit coupling a gap in r²SCAN is usually too narrow, so it needn't be nearer the real one than the gap without."], "caution": "Some of these results are doubtful; see the notes after them.", "values": {"host_band_gap_eV": 2.92, "stable_charges": [2, 1, 0], "further_charges_may_be_stable": true, "transition_levels": [{"charges": "+2/+1", "above_valence_band_eV": 2.71, "below_conduction_band_eV": 0.21, "kind": "shallow donor"}, {"charges": "+1/0", "above_valence_band_eV": 2.86, "below_conduction_band_eV": 0.05, "kind": "shallow donor"}]}, "structure": {"origin_choice": 2, "cell": {"a": 9.528}, "sites": [["K", "8e", 0.3976, 0.3976, 0.3976], ["Ag", "4b", 0, 0, 0], ["Sb", "12g", 0.0912, 0.75, 0.25], ["O", "12f", 0.612, 0.25, 0.25], ["O", "24h", 0.0393, 0.0897, 0.7506]], "relaxed_in": "r²SCAN", "starting_structure": "a guess, made by putting other elements into another crystal's structure, and relaxing or resizing it with learned potentials"}, "ground_state": {"method": "r²SCAN", "program": "our DFT code", "energy_above_hull_meV_per_atom": 0, "magnetic_order": "none"}, "notes_on_the_results": {"notes": ["VASP then ran HSE06 on two of the defect's structures and on the perfect cell, with the atoms held. Those are the states that were stable in r²SCAN or might become so, and the hybrid hasn't tested any other charge. The valence-band top is the perfect cell's highest level, moved by r²SCAN's step from its k-point to the true top, and the gap of 2.9 eV is HSE06's by our DFT code. These values leave out spin–orbit coupling, which narrows the ground state's gap by 0.10 eV.", "As the Fermi level rises through the gap, the defect's charge goes from +2 to +1, then 0. (+2/+1) is shallow: no deeper state of its electron was found, and a hydrogen-like model with a calculated band mass of 0.35 free-electron masses binds it by roughly 0.21 eV. (+1/0) is shallow: no deeper state of its electron was found, and a hydrogen-like model with a calculated band mass of 0.35 free-electron masses binds it by roughly 0.054 eV. No negative state was found to be stable in the gap.", "Counting from the valence-band top, the study from r²SCAN's energies, in the same gap, has (+2/+1) shallow, about 0.21 eV from the conduction-band bottom by a hydrogen-like model; (+1/0) shallow, about 0.054 eV from the conduction-band bottom by a hydrogen-like model.", "At a charge of +2, it has 6 O at 2.37 Å, where Ag had 6 O at 2.55 Å.", "In HSE06 some of the charge is in a band at a charge of +1, so that state is left out.", "The 4f electrons of Ho are held in the core, so any band edge, level or trapping that they would bring is left out. No run was made at a negative charge, since the search stops where PBEsol shows no level of the defect's own for more electrons, so such a state isn't ruled out.", "These further numbers aren't settled. A state at a charge of +1 isn't counted, since some of the charge is in a band. If it is counted, then by HSE06's own states, at +2 and +1, (+2/+1) lies 0.06 eV below the conduction-band bottom. The energy of so spread an electron depends on the cell. At its one k-point, the perfect crystal's lowest empty level lies 0.64 eV above the conduction-band bottom, and the electron gains up to 0.15 eV by exchange with itself.", "A shallow level's depth isn't the hybrid's own, since the model takes its mass and permittivity from the study in r²SCAN. HSE06 often makes so wide a gap too narrow, by a few tenths of an eV or, in the widest, by over 2 eV, so levels may lie further from one edge or both than is given, and one just inside the true gap may be missed.", "The remaining notes are on the crystal's structure and ground state.", "The ground state's band edges weren't searched for again with spin–orbit coupling, so its gap with that may be too wide."]}, "run_times": {"this_property": ["Our DFT code, r²SCAN single point (60 atoms, 3×3×3 k-mesh): 11 s on 16 vCPUs (Intel Xeon).", "Our DFT code, HSE06 single point (60 atoms, 2×2×2 k-mesh): 3.0 min on 32 vCPUs (Intel Xeon).", "Our DFT code, r²SCAN single point with band energies (60 atoms, 3×3×3 k-mesh, bands at 4 k-points): 13 s on 16 vCPUs (Intel Xeon).", "Our DFT code, r²SCAN DFPT Γ-point phonons, permittivity and Born charges with their ground state (60 atoms, 3×3×3 k-mesh, further k-points of its own for the field's response): 6.6 min on 16 vCPUs (Intel Xeon).", "pydefect, finite-size charge corrections, 9 runs: 2 to 3 s each on 4 vCPUs, summing to 19 s.", "Its runs, timed or not, include those on the perfect crystal, and the semilocal search for the defect's structures."]}}